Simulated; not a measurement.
{"pair": "O–Na", "atomic_numbers": [8, 11], "series": ["Short-range repulsion between O and another atom", "Short-range repulsion between Na and another atom"], "about": "The energy of two neutral atoms as they're pushed together, over that of the separate atoms in the same method. It sets how an ion scatters and slows in plasma etching, sputtering and implantation. Each value is that of the lowest electronic state found with the nuclei at rest. A real collision can be too fast to stay in that state, and can eject electrons, and in a solid the neighbours change the last few eV.", "method": "All-electron calculations in PySCF, spin-unrestricted, with scalar relativity (spin-free X2C), Gaussian nuclei, density fitting and no spin–orbit coupling. The basis is Dyall's uncontracted all-electron triple-zeta one, to which we added even-tempered diffuse functions, and d and f functions in its gaps. It has no counterpoise correction. Of the functionals, r²SCAN is the main one, and only ωB97M-V has a term for dispersion.", "search": "At each distance r²SCAN searched the spins and the numbers of filled σ, π, δ and φ orbitals, in the like double-zeta basis, with real orbitals and the symmetry C2v. It moved one electron at a time, tried the neighbouring distances' configurations and orbitals, and tried opposite spins on the two atoms. The other methods ranked up to twelve of its configurations within 2 eV of its lowest, in that basis. Its own lowest few and each of theirs were then run in the triple-zeta basis, where each method gives its lowest. They all start from r²SCAN's orbitals, so they can miss a state that it puts higher or lacks, as where Hartree–Fock would part the two spins further, or slide into another of the same symmetry. No solution's stability was tested, so one may be a saddle point, and too high. For each free atom, up to eight within 2 eV were run in every method. A d-block atom was also run from every high-spin filling of its s and d orbitals, and of their hybrids. Under about 100 eV, Hartree–Fock then made a like search of its own for the pair, and gives the lower of its two results. MP2 and CCSD(T) weren't run on that search's states.", "correlated_methods": "CCSD(T) is unrestricted MP2 in the triple-zeta basis, plus the difference between CCSD(T) and MP2 in the double-zeta one, without its highest empty orbitals. For the pair it's the lowest over the configurations that are lowest in r²SCAN, ωB97M-V or MP2. A run with an amplitude over 0.6 has broken down, and isn't counted, for the pair or for an atom. CCSD(T) also needs the same Hartree–Fock determinant in both bases. So under 100 eV it isn't given where a jump in the difference between their MP2 correlation energies suggests otherwise, as at about 0.2% of points. MP2 and CCSD(T) correlate all 19 electrons.", "formulas": "ZBL, Kr–C and Molière aren't calculations of this pair. They're the general screened Coulomb formulas that simulators of sputtering and implantation use, with the last two on Firsov's screening length, as in SDTrimSP's manual (Mutzke et al., report IPP 2019-02).", "numerical_checks": "A sample of 89 pairs was searched again, about twice as widely. Atoms with open d shells are the hardest to search, and there is one such atom in 39 of those pairs, and two in 14. Of the sample's 1845 distances, the second search was over 0.05 eV lower at 5 (at worst by 0.08 eV, for Mg–La at 2.2 Å, or 4% of its energy of 2.11 eV), and the first at 4 (at worst by 0.12 eV, for Br–Zr at 2 Å, or 7.1% of its energy of -1.67 eV). At 24 test geometries of 12 pairs, a much finer grid, exact integrals on the same density, and dropping fewer nearly dependent functions each moved r²SCAN's repulsion by at most 0.004 eV, and at most 0.7%.", "lab_check": "This sort of pair hasn't been checked against measurements, which we have only for pairs of noble gases. Pairs of noble gases missed our check against 26 curves of 14 pairs, which were fitted to the scattering of fast beams between 1954 and 1974, and mostly come from one review (Leonas, Sov. Phys. Usp. 15, 266 (1973)). At the middles of those curves, from 0.4 to 78 eV, r²SCAN's closest approach is off by a mean 5.4% (the mark was 5%, the signed mean is +3.7% and the worst 13%), CCSD(T)'s by 5.4% and the ZBL formula's by 9.7%. In its changes between pairs, of a mean 0.61 Å, r²SCAN is off by 21% (the mark was a third), with the right sign in 219 of the 222 over 0.1 Å.", "doubts": ["Some of these results are doubtful; see the notes after them."], "free_atoms_in_r²SCAN": {"O": {"spin": 2, "highest_filled_level_eV": -7.9}, "Na": {"spin": 1, "highest_filled_level_eV": -3.11}}, "energies_eV": [{"distance_Å": 0.07, "r²SCAN": 11402.8, "LDA": 11398.0, "PBE0": 11403.7, "ωB97M-V": 11405.8, "Hartree–Fock": 11408.3, "MP2": 11404.7, "CCSD(T)": 11404.9, "ZBL": 11030.7, "Kr–C": 11560.4, "Molière": 10996.5}, {"distance_Å": 0.1, "r²SCAN": 6768.4, "LDA": 6762.3, "PBE0": 6768.4, "ωB97M-V": 6770.4, "Hartree–Fock": 6772.5, "MP2": 6769.0, "CCSD(T)": 6769.2, "ZBL": 6499.2, "Kr–C": 6863.9, "Molière": 6546.2}, {"distance_Å": 0.125, "r²SCAN": 4747.0, "LDA": 4740.6, "PBE0": 4746.6, "ωB97M-V": 4748.4, "Hartree–Fock": 4750.3, "MP2": 4747.0, "CCSD(T)": 4747.1, "ZBL": 4552.8, "Kr–C": 4836.1, "Molière": 4621.8}, {"distance_Å": 0.15, "r²SCAN": 3497.9, "LDA": 3491.3, "PBE0": 3497.2, "ωB97M-V": 3498.7, "Hartree–Fock": 3501.3, "MP2": 3497.7, "CCSD(T)": 3497.7, "ZBL": 3346.3, "Kr–C": 3577.3, "Molière": 3423.9}, {"distance_Å": 0.2, "r²SCAN": 2115.2, "LDA": 2108.4, "PBE0": 2114.4, "ωB97M-V": 2115.5, "Hartree–Fock": 2119.0, "MP2": 2115.7, "CCSD(T)": 2115.5, "ZBL": 1983.4, "Kr–C": 2154.7, "Molière": 2068.0}, {"distance_Å": 0.25, "r²SCAN": 1388.4, "LDA": 1382.4, "PBE0": 1387.7, "ωB97M-V": 1388.6, "Hartree–Fock": 1392.1, "MP2": 1389.3, "CCSD(T)": 1389.1, "ZBL": 1273.6, "Kr–C": 1411.3, "Molière": 1362.1}, {"distance_Å": 0.3, "r²SCAN": 945.5, "LDA": 940.6, "PBE0": 945.1, "ωB97M-V": 945.9, "Hartree–Fock": 949.1, "MP2": 946.8, "CCSD(T)": 946.4, "ZBL": 862.3, "Kr–C": 976.5, "Molière": 952.4}, {"distance_Å": 0.35, "r²SCAN": 656.2, "LDA": 651.9, "PBE0": 655.9, "ωB97M-V": 656.5, "Hartree–Fock": 658.9, "MP2": 657.3, "CCSD(T)": 657.0, "ZBL": 606.7, "Kr–C": 702.1, "Molière": 695.8}, {"distance_Å": 0.4, "r²SCAN": 462.5, "LDA": 458.6, "PBE0": 462.2, "ωB97M-V": 462.8, "Hartree–Fock": 465.6, "MP2": 463.3, "CCSD(T)": 463.1, "ZBL": 439.9, "Kr–C": 519.4, "Molière": 525.5}, {"distance_Å": 0.45, "r²SCAN": 330.5, "LDA": 326.8, "PBE0": 330.3, "ωB97M-V": 330.9, "Hartree–Fock": 334.0, "MP2": 331.1, "CCSD(T)": 331.4, "ZBL": 326.7, "Kr–C": 392.9, "Molière": 407.2}, {"distance_Å": 0.5, "r²SCAN": 239.4, "LDA": 236.0, "PBE0": 239.1, "ωB97M-V": 239.7, "Hartree–Fock": 242.3, "MP2": 239.7, "CCSD(T)": 240.0, "ZBL": 247.5, "Kr–C": 302.6, "Molière": 322.0}, {"distance_Å": 0.6, "r²SCAN": 131.1, "LDA": 128.2, "PBE0": 130.7, "ωB97M-V": 131.2, "Hartree–Fock": 133.2, "MP2": 131.1, "CCSD(T)": 131.4, "ZBL": 149.1, "Kr–C": 187.2, "Molière": 210.4}, {"distance_Å": 0.7, "r²SCAN": 76.08, "LDA": 73.52, "PBE0": 75.71, "ωB97M-V": 76.1, "Hartree–Fock": 77.94, "MP2": 76.08, "CCSD(T)": 76.31, "ZBL": 94.41, "Kr–C": 121.1, "Molière": 143.3}, {"distance_Å": 0.8, "r²SCAN": 46.97, "LDA": 44.75, "PBE0": 46.66, "ωB97M-V": 46.94, "Hartree–Fock": 48.75, "MP2": 46.99, "CCSD(T)": 47.18, "ZBL": 62.09, "Kr–C": 81.07, "Molière": 100.3}, {"distance_Å": 0.9, "r²SCAN": 30.78, "LDA": 28.87, "PBE0": 30.57, "ωB97M-V": 30.72, "Hartree–Fock": 32.59, "MP2": 30.86, "CCSD(T)": 31.0, "ZBL": 42.05, "Kr–C": 55.83, "Molière": 71.62}, {"distance_Å": 1.0, "r²SCAN": 21.06, "LDA": 19.36, "PBE0": 20.98, "ωB97M-V": 21.0, "Hartree–Fock": 22.99, "MP2": 21.29, "CCSD(T)": 21.33, "ZBL": 29.14, "Kr–C": 39.33, "Molière": 51.88}, {"distance_Å": 1.1, "r²SCAN": 14.11, "LDA": 12.5, "PBE0": 14.22, "ωB97M-V": 14.18, "Hartree–Fock": 16.77, "MP2": 15.02, "CCSD(T)": 14.69, "ZBL": 20.59, "Kr–C": 28.24, "Molière": 38.0}, {"distance_Å": 1.2, "r²SCAN": 8.305, "LDA": 7.024, "PBE0": 8.439, "ωB97M-V": 8.36, "Hartree–Fock": 10.75, "MP2": 8.481, "CCSD(T)": 8.58, "ZBL": 14.78, "Kr–C": 20.6, "Molière": 28.08}, {"distance_Å": 1.3, "r²SCAN": 4.073, "LDA": 3.063, "PBE0": 4.243, "ωB97M-V": 4.141, "Hartree–Fock": 6.244, "MP2": 4.189, "CCSD(T)": 4.282, "ZBL": 10.76, "Kr–C": 15.22, "Molière": 20.9}, {"distance_Å": 1.4, "r²SCAN": 1.3, "LDA": 0.456, "PBE0": 1.499, "ωB97M-V": 1.374, "Hartree–Fock": 3.339, "MP2": 1.401, "CCSD(T)": 1.487, "ZBL": 7.925, "Kr–C": 11.37, "Molière": 15.66}, {"distance_Å": 1.5, "r²SCAN": -0.446, "LDA": -1.175, "PBE0": -0.228, "ωB97M-V": -0.376, "Hartree–Fock": 1.519, "MP2": -0.353, "CCSD(T)": -0.27, "ZBL": 5.904, "Kr–C": 8.573, "Molière": 11.79}, {"distance_Å": 1.6, "r²SCAN": -1.506, "LDA": -2.151, "PBE0": -1.275, "ωB97M-V": -1.443, "Hartree–Fock": 0.419, "MP2": -1.417, "CCSD(T)": -1.335, "ZBL": 4.444, "Kr–C": 6.512, "Molière": 8.913}], "closest_approach": {"about": "The turning point of a head-on collision with that energy in the centre-of-mass frame, by interpolating each method's energies.", "values": [{"energy_eV": 1, "distance_Å": {"r²SCAN": 1.414, "LDA": 1.375, "PBE0": 1.424, "ωB97M-V": 1.418, "Hartree–Fock": 1.538, "MP2": 1.419, "CCSD(T)": 1.423, "ZBL": 2.185, "Kr–C": 2.334, "Molière": 2.425}, "formulas'_errors_in_%_of_r²SCAN's_distance": {"ZBL": 54.5, "Kr–C": 65.1, "Molière": 71.5}, "of_the_methods_but_Hartree–Fock": {"spread_in_%_of_r²SCAN's_distance": 3.5, "against_ZBL": "all stop the atoms closer together"}}, {"energy_eV": 3, "distance_Å": {"r²SCAN": 1.334, "LDA": 1.302, "PBE0": 1.34, "ωB97M-V": 1.336, "Hartree–Fock": 1.415, "MP2": 1.337, "CCSD(T)": 1.34, "ZBL": 1.744, "Kr–C": 1.894, "Molière": 2.002}, "formulas'_errors_in_%_of_r²SCAN's_distance": {"ZBL": 30.8, "Kr–C": 42.0, "Molière": 50.1}, "of_the_methods_but_Hartree–Fock": {"spread_in_%_of_r²SCAN's_distance": 2.9, "against_ZBL": "all stop the atoms closer together"}}, {"energy_eV": 10, "distance_Å": {"r²SCAN": 1.168, "LDA": 1.142, "PBE0": 1.17, "ωB97M-V": 1.169, "Hartree–Fock": 1.214, "MP2": 1.174, "CCSD(T)": 1.174, "ZBL": 1.323, "Kr–C": 1.445, "Molière": 1.559}, "formulas'_errors_in_%_of_r²SCAN's_distance": {"ZBL": 13.3, "Kr–C": 23.7, "Molière": 33.5}, "of_the_methods_but_Hartree–Fock": {"spread_in_%_of_r²SCAN's_distance": 2.7, "against_ZBL": "all stop the atoms closer together"}}, {"energy_eV": 30, "distance_Å": {"r²SCAN": 0.907, "LDA": 0.891, "PBE0": 0.905, "ωB97M-V": 0.906, "Hartree–Fock": 0.923, "MP2": 0.907, "CCSD(T)": 0.908, "ZBL": 0.992, "Kr–C": 1.081, "Molière": 1.178}, "formulas'_errors_in_%_of_r²SCAN's_distance": {"ZBL": 9.4, "Kr–C": 19.3, "Molière": 29.9}, "of_the_methods_but_Hartree–Fock": {"spread_in_%_of_r²SCAN's_distance": 1.9, "against_ZBL": "all stop the atoms closer together"}}, {"energy_eV": 100, "distance_Å": {"r²SCAN": 0.648, "LDA": 0.643, "PBE0": 0.648, "ωB97M-V": 0.648, "Hartree–Fock": 0.652, "MP2": 0.648, "CCSD(T)": 0.649, "ZBL": 0.687, "Kr–C": 0.747, "Molière": 0.801}, "formulas'_errors_in_%_of_r²SCAN's_distance": {"ZBL": 5.9, "Kr–C": 15.2, "Molière": 23.5}, "of_the_methods_but_Hartree–Fock": {"spread_in_%_of_r²SCAN's_distance": 0.8, "against_ZBL": "all stop the atoms closer together"}}, {"energy_eV": 300, "distance_Å": {"r²SCAN": 0.4648, "LDA": 0.463, "PBE0": 0.4647, "ωB97M-V": 0.465, "Hartree–Fock": 0.4666, "MP2": 0.4651, "CCSD(T)": 0.4652, "ZBL": 0.465, "Kr–C": 0.502, "Molière": 0.516}, "formulas'_errors_in_%_of_r²SCAN's_distance": {"ZBL": 0.0, "Kr–C": 7.9, "Molière": 11.0}, "of_the_methods_but_Hartree–Fock": {"spread_in_%_of_r²SCAN's_distance": 0.5, "against_ZBL": "they disagree on the sign"}}, {"energy_eV": 1000, "distance_Å": {"r²SCAN": 0.2925, "LDA": 0.2918, "PBE0": 0.2924, "ωB97M-V": 0.2926, "Hartree–Fock": 0.293, "MP2": 0.2927, "CCSD(T)": 0.2926, "ZBL": 0.2803, "Kr–C": 0.2966, "Molière": 0.2928}, "formulas'_errors_in_%_of_r²SCAN's_distance": {"ZBL": -4.2, "Kr–C": 1.4, "Molière": 0.1}, "of_the_methods_but_Hartree–Fock": {"spread_in_%_of_r²SCAN's_distance": 0.3, "against_ZBL": "all stop the atoms farther apart"}}, {"energy_eV": 3000, "distance_Å": {"r²SCAN": 0.1641, "LDA": 0.1638, "PBE0": 0.164, "ωB97M-V": 0.1641, "Hartree–Fock": 0.1642, "MP2": 0.1641, "CCSD(T)": 0.1641, "ZBL": 0.1596, "Kr–C": 0.1662, "Molière": 0.1621}, "formulas'_errors_in_%_of_r²SCAN's_distance": {"ZBL": -2.7, "Kr–C": 1.3, "Molière": -1.2}, "of_the_methods_but_Hartree–Fock": {"spread_in_%_of_r²SCAN's_distance": 0.1, "against_ZBL": "all stop the atoms farther apart"}}]}, "momentum_transfer_cross_section": {"about": "The classical scattering integral of 1 − cos θ over the impact area, at that energy in the centre-of-mass frame, by our own quadrature. A calculated curve counts only where it's positive, so the pair's attraction is left out. The nuclear stopping is the energy that the moving atom loses to one at rest, integrated over the impact area, and so is that area times half its loss in a head-on collision. It's for the elements' mean masses, and leaves out electronic stopping.", "values": [{"energy_eV": 100, "area_Å²": {"r²SCAN": 1.66, "LDA": 1.62, "PBE0": 1.66, "ωB97M-V": 1.66, "Hartree–Fock": 1.69, "MP2": 1.66, "CCSD(T)": 1.67, "ZBL": 1.9, "Kr–C": 2.25, "Molière": 2.64}, "formulas'_errors_in_%_of_r²SCAN's_area": {"ZBL": 14.2, "Kr–C": 35.4, "Molière": 59.1}, "nuclear_stopping": {"O on Na": {"energy_in_the_laboratory_eV": 170, "eV_Å²": {"r²SCAN": 136.0, "ZBL": 156.0}}, "Na on O": {"energy_in_the_laboratory_eV": 244, "eV_Å²": {"r²SCAN": 196.0, "ZBL": 224.0}}}}, {"energy_eV": 300, "area_Å²": {"r²SCAN": 0.868, "LDA": 0.859, "PBE0": 0.867, "ωB97M-V": 0.869, "Hartree–Fock": 0.874, "MP2": 0.869, "CCSD(T)": 0.87, "ZBL": 0.914, "Kr–C": 1.07, "Molière": 1.19}, "formulas'_errors_in_%_of_r²SCAN's_area": {"ZBL": 5.2, "Kr–C": 23.6, "Molière": 36.9}, "nuclear_stopping": {"O on Na": {"energy_in_the_laboratory_eV": 509, "eV_Å²": {"r²SCAN": 214.0, "ZBL": 225.0}}, "Na on O": {"energy_in_the_laboratory_eV": 731, "eV_Å²": {"r²SCAN": 307.0, "ZBL": 323.0}}}}, {"energy_eV": 1000, "area_Å²": {"r²SCAN": 0.379, "LDA": 0.377, "PBE0": 0.379, "ωB97M-V": 0.38, "Hartree–Fock": 0.381, "MP2": 0.38, "CCSD(T)": 0.38, "ZBL": 0.359, "Kr–C": 0.41, "Molière": 0.415}, "formulas'_errors_in_%_of_r²SCAN's_area": {"ZBL": -5.3, "Kr–C": 8.1, "Molière": 9.5}, "nuclear_stopping": {"O on Na": {"energy_in_the_laboratory_eV": 1696, "eV_Å²": {"r²SCAN": 311.0, "ZBL": 295.0}}, "Na on O": {"energy_in_the_laboratory_eV": 2437, "eV_Å²": {"r²SCAN": 447.0, "ZBL": 424.0}}}}, {"energy_eV": 3000, "area_Å²": {"r²SCAN": 0.14, "LDA": 0.14, "PBE0": 0.14, "ωB97M-V": 0.14, "Hartree–Fock": 0.14, "MP2": 0.14, "CCSD(T)": 0.14, "ZBL": 0.13, "Kr–C": 0.144, "Molière": 0.139}, "formulas'_errors_in_%_of_r²SCAN's_area": {"ZBL": -7.2, "Kr–C": 2.5, "Molière": -1.0}, "nuclear_stopping": {"O on Na": {"energy_in_the_laboratory_eV": 5088, "eV_Å²": {"r²SCAN": 345.0, "ZBL": 320.0}}, "Na on O": {"energy_in_the_laboratory_eV": 7311, "eV_Å²": {"r²SCAN": 496.0, "ZBL": 460.0}}}}]}, "electronic_states": {"about": "In r²SCAN. The screening is the energy as a share of the bare nuclei's repulsion. The spin is the excess of electrons with one spin over those with the other, or 2S. Where S² is well over S(S + 1), the determinant mixes several spin states, and its spin needn't be the true ground state's. Other methods' spins are given where their lowest configuration's differs. A dipole is positive if the second atom's end is. The next configuration's energy is over the lowest's, and is given only where one that was run lies within 1 eV. It has to differ in its numbers of σ, π, δ or φ electrons, or of doubly filled orbitals.", "values": [{"distance_Å": 0.07, "screening": 0.63, "electrons": "11 σ, 8 π", "spin": 1, "S²": 0.75, "highest_filled_level_eV": -2.05, "dipole_D": 5.44, "next_configuration_eV": 0.9, "starts_tried": 7}, {"distance_Å": 0.1, "screening": 0.534, "electrons": "11 σ, 8 π", "spin": 1, "S²": 0.75, "highest_filled_level_eV": -2.05, "dipole_D": 4.15, "starts_tried": 8}, {"distance_Å": 0.125, "screening": 0.468, "electrons": "11 σ, 8 π", "spin": 1, "S²": 0.75, "highest_filled_level_eV": -1.65, "dipole_D": 3.24, "starts_tried": 7}, {"distance_Å": 0.15, "screening": 0.414, "electrons": "11 σ, 8 π", "spin": 1, "S²": 0.75, "highest_filled_level_eV": -3.14, "dipole_D": -0.54, "starts_tried": 6}, {"distance_Å": 0.2, "screening": 0.334, "electrons": "12 σ, 7 π", "spin": 1, "S²": 0.77, "highest_filled_level_eV": -8.27, "dipole_D": -1.12, "next_configuration_eV": 0.62, "starts_tried": 6}, {"distance_Å": 0.25, "screening": 0.274, "electrons": "12 σ, 7 π", "spin": 1, "S²": 0.77, "highest_filled_level_eV": -7.24, "dipole_D": -1.2, "next_configuration_eV": 0.57, "starts_tried": 6}, {"distance_Å": 0.3, "screening": 0.224, "electrons": "12 σ, 7 π", "spin": 1, "S²": 0.8, "highest_filled_level_eV": -6.43, "dipole_D": -0.87, "next_configuration_eV": 0.25, "starts_tried": 14}, {"distance_Å": 0.35, "screening": 0.181, "electrons": "12 σ, 7 π", "spin": 1, "S²": 0.81, "highest_filled_level_eV": -5.69, "dipole_D": -0.81, "spin_in_other_methods": {"Hartree–Fock": 5}, "next_configuration_eV": 0.12, "starts_tried": 15}, {"distance_Å": 0.4, "screening": 0.146, "electrons": "11 σ, 8 π", "spin": 1, "S²": 1.4, "highest_filled_level_eV": -4.79, "dipole_D": 1.27, "next_configuration_eV": 0.11, "starts_tried": 16}, {"distance_Å": 0.45, "screening": 0.117, "electrons": "11 σ, 8 π", "spin": 1, "S²": 0.78, "highest_filled_level_eV": -4.28, "dipole_D": 1.38, "starts_tried": 13}, {"distance_Å": 0.5, "screening": 0.0945, "electrons": "11 σ, 8 π", "spin": 1, "S²": 0.75, "highest_filled_level_eV": -4.36, "dipole_D": 0.42, "starts_tried": 9}, {"distance_Å": 0.6, "screening": 0.0621, "electrons": "11 σ, 8 π", "spin": 1, "S²": 0.75, "highest_filled_level_eV": -3.74, "dipole_D": -0.62, "starts_tried": 6}, {"distance_Å": 0.7, "screening": 0.042, "electrons": "11 σ, 8 π", "spin": 1, "S²": 0.75, "highest_filled_level_eV": -3.53, "dipole_D": -0.98, "starts_tried": 6}, {"distance_Å": 0.8, "screening": 0.0297, "electrons": "11 σ, 8 π", "spin": 1, "S²": 0.75, "highest_filled_level_eV": -3.44, "dipole_D": -1.15, "starts_tried": 6}, {"distance_Å": 0.9, "screening": 0.0219, "electrons": "11 σ, 8 π", "spin": 1, "S²": 0.75, "highest_filled_level_eV": -3.37, "dipole_D": -1.29, "starts_tried": 6}, {"distance_Å": 1.0, "screening": 0.0166, "electrons": "11 σ, 8 π", "spin": 1, "S²": 0.75, "highest_filled_level_eV": -3.3, "dipole_D": -1.12, "starts_tried": 6}, {"distance_Å": 1.1, "screening": 0.0122, "electrons": "11 σ, 8 π", "spin": 1, "S²": 0.75, "highest_filled_level_eV": -3.32, "dipole_D": 1.6, "starts_tried": 6}, {"distance_Å": 1.2, "screening": 0.00786, "electrons": "11 σ, 8 π", "spin": 1, "S²": 0.75, "highest_filled_level_eV": -3.68, "dipole_D": 4.92, "starts_tried": 5}, {"distance_Å": 1.3, "screening": 0.00418, "electrons": "11 σ, 8 π", "spin": 1, "S²": 0.76, "highest_filled_level_eV": -4.82, "dipole_D": 5.7, "starts_tried": 6}, {"distance_Å": 1.4, "screening": 0.00144, "electrons": "11 σ, 8 π", "spin": 1, "S²": 0.76, "highest_filled_level_eV": -4.68, "dipole_D": 5.96, "starts_tried": 6}, {"distance_Å": 1.5, "screening": -0.000528, "electrons": "11 σ, 8 π", "spin": 1, "S²": 0.76, "highest_filled_level_eV": -4.53, "dipole_D": 6.23, "starts_tried": 6}, {"distance_Å": 1.6, "screening": -0.0019, "electrons": "11 σ, 8 π", "spin": 1, "S²": 0.76, "highest_filled_level_eV": -4.39, "dipole_D": 6.54, "next_configuration_eV": 0.58, "starts_tried": 6}]}, "convergence_with_the_basis": [{"distance_Å": 0.15, "r²SCAN_eV": {"double_zeta": 3509.1, "triple_zeta": 3497.9, "quadruple_zeta": 3497.6}, "triple_over_quadruple_in_%": 0.0}, {"distance_Å": 0.45, "r²SCAN_eV": {"double_zeta": 334.0, "triple_zeta": 330.5, "quadruple_zeta": 330.2}, "triple_over_quadruple_in_%": 0.1}, {"distance_Å": 0.9, "r²SCAN_eV": {"double_zeta": 31.2, "triple_zeta": 30.78, "quadruple_zeta": 30.75}, "triple_over_quadruple_in_%": 0.1}, {"distance_Å": 1.3, "r²SCAN_eV": {"double_zeta": 4.119, "triple_zeta": 4.073, "quadruple_zeta": 4.072}, "triple_over_quadruple_in_%": 0.0}], "against_VASP": {"about": "How close VASP's PAW files can come. These are other runs than those above: r²SCAN without spin and with Fermi smearing of 0.3 eV, for the pair and its atoms, so that both codes treat spin and occupations alike. The values are free energies. VASP had its PBE-made files, a cubic box of 11 Å and the stated cutoff. Its error is against PySCF with all electrons, and includes those of its frozen cores, its overlapping spheres, its cutoff and its box, and that of PySCF's basis. The box's reached 3.5% in tests with Cs, at 3 eV. VASP's error is given as a percentage only where the all-electron repulsion is over 3 eV. A null is a run that didn't converge or finish, as VASP's may not where its spheres overlap far.", "values": [{"distance_Å": 0.5, "all_electrons_eV": 237.8, "VASP_eV": {"O and Na at 400 eV": 66.3, "O and Na_pv at 400 eV": 272.7, "O_h_GW and Na_sv_GW at 900 eV": 360.2}, "error_in_%": {"O and Na at 400 eV": -72.1, "O and Na_pv at 400 eV": 14.7, "O_h_GW and Na_sv_GW at 900 eV": 51.5}}, {"distance_Å": 0.6, "all_electrons_eV": 129.5, "VASP_eV": {"O and Na at 400 eV": 49.02, "O and Na_pv at 400 eV": 152.5, "O_h_GW and Na_sv_GW at 900 eV": 198.5}, "error_in_%": {"O and Na at 400 eV": -62.1, "O and Na_pv at 400 eV": 17.8, "O_h_GW and Na_sv_GW at 900 eV": 53.3}}, {"distance_Å": 0.7, "all_electrons_eV": 74.43, "VASP_eV": {"O and Na at 400 eV": 41.24, "O and Na_pv at 400 eV": 87.54, "O_h_GW and Na_sv_GW at 900 eV": 108.5}, "error_in_%": {"O and Na at 400 eV": -44.6, "O and Na_pv at 400 eV": 17.6, "O_h_GW and Na_sv_GW at 900 eV": 45.7}}, {"distance_Å": 0.8, "all_electrons_eV": 45.31, "VASP_eV": {"O and Na at 400 eV": 35.71, "O and Na_pv at 400 eV": 51.85, "O_h_GW and Na_sv_GW at 900 eV": 59.88}, "error_in_%": {"O and Na at 400 eV": -21.2, "O and Na_pv at 400 eV": 14.4, "O_h_GW and Na_sv_GW at 900 eV": 32.1}}, {"distance_Å": 0.9, "all_electrons_eV": 29.11, "VASP_eV": {"O and Na at 400 eV": 28.71, "O and Na_pv at 400 eV": 31.95, "O_h_GW and Na_sv_GW at 900 eV": 34.8}, "error_in_%": {"O and Na at 400 eV": -1.4, "O and Na_pv at 400 eV": 9.8, "O_h_GW and Na_sv_GW at 900 eV": 19.5}}, {"distance_Å": 1.0, "all_electrons_eV": 19.37, "VASP_eV": {"O and Na at 400 eV": 20.92, "O and Na_pv at 400 eV": 20.21, "O_h_GW and Na_sv_GW at 900 eV": 21.68}, "error_in_%": {"O and Na at 400 eV": 8.0, "O and Na_pv at 400 eV": 4.3, "O_h_GW and Na_sv_GW at 900 eV": 11.9}}, {"distance_Å": 1.1, "all_electrons_eV": 12.5, "VASP_eV": {"O and Na at 400 eV": 13.8, "O and Na_pv at 400 eV": 12.52, "O_h_GW and Na_sv_GW at 900 eV": 13.64}, "error_in_%": {"O and Na at 400 eV": 10.4, "O and Na_pv at 400 eV": 0.2, "O_h_GW and Na_sv_GW at 900 eV": 9.1}}, {"distance_Å": 1.2, "all_electrons_eV": 7.094, "VASP_eV": {"O and Na at 400 eV": 8.035, "O and Na_pv at 400 eV": 7.153, "O_h_GW and Na_sv_GW at 900 eV": 7.791}, "error_in_%": {"O and Na at 400 eV": 13.3, "O and Na_pv at 400 eV": 0.8, "O_h_GW and Na_sv_GW at 900 eV": 9.8}}, {"distance_Å": 1.3, "all_electrons_eV": 3.108, "VASP_eV": {"O and Na at 400 eV": 3.753, "O and Na_pv at 400 eV": 3.299, "O_h_GW and Na_sv_GW at 900 eV": 3.625}, "error_in_%": {"O and Na at 400 eV": 20.8, "O and Na_pv at 400 eV": 6.2, "O_h_GW and Na_sv_GW at 900 eV": 16.6}}, {"distance_Å": 1.4, "all_electrons_eV": 0.401, "VASP_eV": {"O and Na at 400 eV": 0.777, "O and Na_pv at 400 eV": 0.59, "O_h_GW and Na_sv_GW at 900 eV": 0.83}}, {"distance_Å": 1.5, "all_electrons_eV": -1.399, "VASP_eV": {"O and Na at 400 eV": -1.223, "O and Na_pv at 400 eV": -1.257, "O_h_GW and Na_sv_GW at 900 eV": -1.033}}, {"distance_Å": 1.6, "all_electrons_eV": -2.601, "VASP_eV": {"O and Na at 400 eV": -2.534, "O and Na_pv at 400 eV": -2.502, "O_h_GW and Na_sv_GW at 900 eV": -2.303}}, {"distance_Å": 1.8, "all_electrons_eV": -3.82, "VASP_eV": {"O and Na at 400 eV": -3.814, "O and Na_pv at 400 eV": -3.776, "O_h_GW and Na_sv_GW at 900 eV": -3.627}}]}, "notes_on_the_results": {"doubts": ["At 1.1 Å a coupled-cluster amplitude is over 0.25, so one determinant describes the pair poorly, and MP2 and CCSD(T) are less sure there."]}, "run_times": ["a free atom's levels in PySCF, in r²SCAN and then Hartree–Fock, to choose its frozen core, 2 runs (1 atoms): 2 to 3 s each on 16 vCPUs (AMD EPYC).", "all-electron runs of a free atom in PySCF: a search of its configurations in r²SCAN, and then LDA, PBE0, ωB97M-V, Hartree–Fock, MP2 and CCSD(T), 2 runs (1 atoms): 5 to 11 s each on 16 vCPUs (AMD EPYC).", "all-electron runs of the pair at each distance in PySCF: a search of its configurations in r²SCAN, and then LDA, PBE0, ωB97M-V, Hartree–Fock, MP2 and CCSD(T) (2 atoms): 595 s on 16 vCPUs (Intel Xeon).", "a search of the pair's configurations, in all-electron Hartree–Fock in PySCF (2 atoms): 55 s on 16 vCPUs (AMD EPYC).", "all-electron r²SCAN single points without spin in PySCF, of the pair and its atoms (2 atoms): 23 s on 16 vCPUs (AMD EPYC)."]}